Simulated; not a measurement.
{"property": "XPS core-level shifts at a defect", "host": "rock-salt MgO", "formula": "MgO", "space_group": "Fm-3m", "defect": "N on a site of O next to a vacancy of O", "symbol": "N_O–v_O(+1)", "charge": 1, "series": ["Core-level shifts of N in rock-salt MgO", "Core-level shifts of the host's atoms around a guest on a site of O next to a vacancy of O in rock-salt MgO"], "method": "Every value is calculated by DFT, and not measured, in the plane-wave PAW program VASP 6.6.1. The cell has 160 sites, on a lattice from r²SCAN in our DFT code, with one mean-value k-point, a cutoff of 410 eV and the PAW files Mg_GW, N and O. The start is the lowest state of this charge in an earlier search of many sites, shapes and spins, in r²SCAN and HSE06. Its relaxation is in the meta-GGA r²SCAN, as a closed shell. That state's bonds, charges and core levels are used to choose at most three atoms, within 5.5 Å of the defect. On that structure, r²SCAN, the screened hybrid HSE06 and the GGA PBEsol give each one's binding energy as the difference of two total energies (ΔSCF), without and with a whole core hole. Its electron leaves the cell, the valence electrons relax, and the atoms and the other core electrons are held. The hole has no spin, and there is no spin–orbit coupling. Such an energy holds a constant of the PAW file, so only its shift is given, from a reference in the same supercell. Our own code aligns each cell with the perfect one by its far atoms' core levels, and takes out the potential of a charged defect's images, as Kumagai and Oba's point charges (Phys. Rev. B 89, 195205) in the crystal's calculated static permittivity. Bader charges are from critic2, with the smooth valence density summed in the whole density's basins, so they can differ from all-electron ones. The warm-ups start from neutral atoms' density, which in a charged cell draws a harmless warning from VASP's mixer (BRMIX).", "definitions": "A positive shift is to a higher binding energy. It's that between two peaks of one sample, with one Fermi level, in the limit of few defects. A defect that moves the Fermi level also moves all the peaks together, which isn't counted. A charged defect's own potential is counted, with no screening by free carriers or by a nearby defect of the other sign. The initial-state part is from the Kohn–Sham core level in the ground state, and the screening part is the rest, which is negative where the electrons screen the hole better than at the reference. The final state is the one that an SCF with a closed shell reached, and there are no satellites, widths or intensities. Few atoms lie beside a dilute defect, so a shift doesn't show that its peak could be seen. A small v is a vacancy.", "lab_check": "This method missed its lab check, whose mark was a mean miss of 25%. On 36 shifts of a host's atom with one or two known bonds changed, r²SCAN's mean miss was 0.63 eV, or 56% of the measured shifts' mean size (59% in HSE06 and 52% in PBEsol). Of the 34 that were measured at 0.3 eV or more, it gave 33 the right sign and 1 almost no shift, but it gave the smaller shift of Si–H in silicon the wrong sign. All are lines of O, C, Si, Ge or As, so no metal's line was checked, and none was measured at a lone defect in a bulk crystal. They are of the same bond at a surface, at an interface or in a film, where its strain, screening and charge differ. Our shift was too large in 13 of the 14 where our defect was charged (mostly O–H), and too small in 15 of the 22 where it was neutral. On 6 shifts between two forms of a guest, mostly in heavily doped or implanted samples, r²SCAN's mean miss was 2.55 eV (89%), with every sign right. Most of that miss is from two shifts in SiO₂ between forms of opposite charge, which it made about 2.5 times too large.", "known_error": "In our tests in r²SCAN, a cell about twice as large moved 35 shifts at 16 charged defects by a mean 0.02 eV (1.5% of their mean size) and at most 0.08, and 12 shifts at 6 neutral ones by a mean 0.04 eV (6%) and at most 0.15, at a deep defect in silicon. A cutoff of 600 eV with harder PAW files for the light elements moved 20 shifts by a mean 0.01 eV (0.7%). Like atoms' core levels in the perfect cells differ by up to 0.04 eV, and mostly by under 0.01, so a shift of under 0.1 eV means little. Searching 61 defects again, with three times the random moves, found a lower state at 7 of their 183 stable charges (4%).", "notes": ["In our test on one pair of gas molecules, the frozen core of this PAW file for Mg made the Mg 2p shift 13% larger than all-electron ΔSCF's in PySCF."], "lines": [{"line": "N 1s", "atom": "N1", "which": "the defect's own N", "neighbours_in_r²SCAN": "6 Mg at 2.03 to 2.14 Å", "Bader_charge_in_r²SCAN_e": -2.28, "against": "the line of N_O(-1) in the same crystal", "shift_eV": {"r²SCAN": 1.18, "HSE06": 1.17, "PBEsol": 1.14}, "agreement_between_methods": "The three methods agree on the sign. They span 0.04 eV, or 3% of their mean size.", "parts_in_r²SCAN_eV": {"initial_state": 1.57, "screening": -0.39}, "alignment_and_images_included_in_r²SCAN_eV": 0.69, "reference_sites_in_r²SCAN": [{"neighbours": "6 Mg at 2.05 Å", "Bader_charge_e": -2.31}]}, {"line": "Mg 2p", "atom": "Mg2", "which": "the Mg whose bonds the defect changes most, or one of several such, which is on or near a site of its own, 2.0 Å from the nearest part of the defect", "neighbours_in_r²SCAN": "4 O at 1.98 to 2.13 Å and 1 N at 2.03 Å", "Bader_charge_in_r²SCAN_e": 1.63, "against": "the line of Mg in the perfect crystal", "shift_eV": {"r²SCAN": -0.06, "HSE06": -0.04, "PBEsol": -0.01}, "agreement_between_methods": "The three methods agree that it's within 0.1 eV of zero. They span 0.05 eV.", "parts_in_r²SCAN_eV": {"initial_state": 0.11, "screening": -0.17}, "alignment_and_images_included_in_r²SCAN_eV": 0.32, "reference_sites_in_r²SCAN": [{"neighbours": "6 O at 2.10 Å", "Bader_charge_e": 1.67}]}, {"line": "O 1s", "atom": "O12", "which": "of the O at and around the defect, the one with the largest initial-state shift, which is on or near a site of its own, 2.9 Å from the nearest part of the defect", "neighbours_in_r²SCAN": "6 Mg at 2.07 to 2.19 Å", "Bader_charge_in_r²SCAN_e": -1.67, "against": "the line of O in the perfect crystal", "shift_eV": {"r²SCAN": 0.54, "HSE06": 0.56, "PBEsol": 0.51}, "agreement_between_methods": "The three methods agree on the sign. They span 0.05 eV, or 9% of their mean size.", "parts_in_r²SCAN_eV": {"initial_state": 0.69, "screening": -0.15}, "alignment_and_images_included_in_r²SCAN_eV": 0.28, "reference_sites_in_r²SCAN": [{"neighbours": "6 Mg at 2.10 Å", "Bader_charge_e": -1.67}]}], "structure_in_r²SCAN": {"shape": "One N lies on a 6-fold site of O, with 6 Mg at 2.03 to 2.14 Å. A 6-fold site of O is empty, 2.88 Å from the N.", "largest_force_eV_per_Å": 0.02, "triplet_above_the_closed_shell_at_this_structure_and_k_point_eV": 2.09, "nearest_and_most_shifted_atoms": {"columns": "atom, x, y and z (Å from the defect's middle), Bader charge (e), and initial-state shift (eV; Mg 2p, N 1s and O 1s) from its own site in the perfect crystal, or for one of the defect's own atoms from its reference", "rows": ["N1 1.019 -1.019 0.000 -2.28 +1.57", "Mg2 -0.994 -1.272 -0.001 +1.63 +0.11", "Mg3 1.270 0.993 0.001 +1.63 +0.11", "Mg4 1.074 -1.076 2.069 +1.66 -0.19", "Mg5 1.075 -1.077 -2.069 +1.66 -0.19", "Mg6 1.087 -3.157 0.002 +1.66 -0.01", "Mg7 3.157 -1.087 0.002 +1.66 -0.01", "Mg8 -3.308 1.012 -0.002 +1.65 +0.76", "Mg9 -1.012 3.311 -0.001 +1.65 +0.75", "Mg10 -1.001 1.000 2.294 +1.65 +0.75", "Mg11 -0.999 1.000 -2.295 +1.65 +0.75", "O12 -3.066 3.067 0.000 -1.67 +0.69", "O13 -3.068 1.017 2.050 -1.67 +0.68", "O14 -1.018 3.070 2.051 -1.67 +0.67", "O15 -3.067 1.018 -2.053 -1.67 +0.68", "O16 -1.018 3.070 -2.052 -1.67 +0.67"]}, "references": {"N_O(-1)": "One N lies on a 6-fold site of O, with 6 Mg at 2.05 Å."}, "primitive_cell_Å": ["2.1019 -2.1019 0.0000", "-2.1019 0.0000 -2.1019", "2.1019 2.1019 0.0000"], "supercell_matrix": [[1, 4, 5], [-1, -2, 3], [3, -2, -1]], "nearest_image_Å": 12.6}, "run_times": ["r²SCAN relaxation in VASP, with core levels and a triplet's single point, 2 runs (159 to 160 atoms): 410 to 612 s each on 16 vCPUs (AMD EPYC).", "r²SCAN relaxation of the perfect cell in VASP, with core levels and Bader charges (160 atoms): 262 s on 16 vCPUs (AMD EPYC).", "r²SCAN single point in VASP, and its Bader charges in critic2, 3 runs (159 to 160 atoms): 165 to 300 s each on 16 vCPUs (AMD EPYC).", "r²SCAN single points without a core hole and with each, in VASP, from a semilocal warm-up, 4 runs (159 to 160 atoms): 244 to 1,719 s each on 16 vCPUs (AMD EPYC, Intel Xeon).", "HSE06 single point without a core hole, in VASP, from a semilocal warm-up, 3 runs (159 to 160 atoms): 462 to 525 s each on 16 vCPUs (AMD EPYC, Intel Xeon).", "HSE06 single point with a core hole, in VASP, from a semilocal warm-up, 6 runs (159 to 160 atoms): 546 to 918 s each on 16 vCPUs (AMD EPYC, Intel Xeon).", "PBEsol single points without a core hole and with each, in VASP, from a semilocal warm-up, 4 runs (159 to 160 atoms): 115 to 230 s each on 16 vCPUs (AMD EPYC).", "PBEsol single point without a core hole, in VASP, from a semilocal warm-up (160 atoms): 59 s on 16 vCPUs (AMD EPYC)."]}